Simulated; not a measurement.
{"formula": "Rb3CuGe4", "space_group": "Pmmn", "property": "relaxed structure and formation energy", "method": {"name": "r²SCAN", "program": "dft", "known_error": "On alloys and other crystals with few anions or none in our tests, it missed measured formation enthalpies by 0.05 eV per atom and volumes by 1.5% on average. Its competing phases and elements may have used any of our builds. Put on one zero, their energies agreed within 0.13 meV per atom in nine of ten, but about one magnetic run in fifty ended in another state."}, "notes": ["A learned potential took the relaxation's first steps, and DFT finished it. No distortion of lower symmetry was looked for, except any that an order of spins or orbitals brings, so the crystal may be unstable against one.", "The hull is built from a list of measured and predicted phases of these elements, in the same method. Most of those were relaxed by a learned potential and then loosely by DFT, which in a few left the potential's cell as it was.", "In our tests the cohesive energies of 22 transition metals missed by 0.4 eV per atom on average, and a compound carries its elements' errors in proportion.", "A label such as Rb1 counts that element's sites, in the structure's order.", "The formation energy is relative to bcc Rb, fcc Cu and diamond Ge.", "Our list of phases has no other structure of this formula, so none was compared.", "In an intermetallic compound, boride, carbide or silicide of a transition metal, the gap in r²SCAN can be too wide as well as too narrow."], "structure": {"origin_choice": 2, "cell": {"a": 6.934, "b": 12.561, "c": 5.884}, "sites": [["Rb", "2a", 0.25, 0.25, 0.0596], ["Rb", "4e", 0.25, 0.0145, 0.6607], ["Cu", "2b", 0.25, 0.75, 0.8078], ["Ge", "4e", 0.25, 0.6441, 0.1608], ["Ge", "4f", 0.5589, 0.25, 0.547]], "relaxed_in": "r²SCAN", "before_relaxation": {"source": "a calculated one from the Alexandria database", "space_group": "Pmmn", "origin_choice": 2, "cell": {"a": 6.96, "b": 12.777, "c": 5.966}, "sites": [["Rb", "2a", 0.25, 0.25, 0.0609], ["Rb", "4e", 0.25, 0.0126, 0.6637], ["Cu", "2b", 0.25, 0.75, 0.8089], ["Ge", "4e", 0.25, 0.6441, 0.1617], ["Ge", "4f", 0.5564, 0.25, 0.5464]]}}, "values": {"formation_energy_eV_per_atom": -0.237, "energy_above_hull_meV_per_atom": 0, "cohesive_energy_eV_per_atom": 2.94, "band_gap_eV": 1.15, "gap_is_direct": false, "least_direct_gap_eV": 1.31, "density_g_per_cm3": 3.96, "volume_Å3_per_atom": 32.03, "magnetic_order": "none", "dimensions_of_bonding": 3, "is_polar": false, "nearest_neighbours_Å": {"Cu–Ge": 2.47, "Rb–Cu": 3.43}, "neighbours": {"Rb1": "2 Cu at 3.55 Å, 8 Ge (2 at 3.58, 2 at 3.70 and 4 at 3.93 Å) and 4 Rb (2 at 3.78 and 2 at 4.61 Å)", "Rb2": "1 Cu at 3.43 Å, 8 Ge at 3.55 to 3.97 Å and 4 Rb (1 at 3.78, 2 at 3.97 and 1 at 4.61 Å)", "Cu": "4 Ge at 2.47 Å and 4 Rb (2 at 3.43 and 2 at 3.55 Å)", "Ge1": "1 Cu at 2.47 Å, 3 Ge (2 at 2.55 and 1 at 2.66 Å) and 6 Rb (2 at 3.55, 2 at 3.93 and 2 at 3.97 Å)", "Ge2": "1 Cu at 2.47 Å, 3 Ge (2 at 2.55 and 1 at 2.65 Å) and 6 Rb at 3.58 to 3.78 Å"}, "lowest_mixture_of_other_formulas": [{"formula": "RbGe", "space_group": "P-43n", "share_of_atoms": 0.55, "formation_energy_eV_per_atom": -0.277, "structure_is_from": "the Materials Project"}, {"formula": "Rb4Ge9", "space_group": "I4mm", "share_of_atoms": 0.325, "formation_energy_eV_per_atom": -0.18, "structure_is_from": "our own calculations"}, {"formula": "Cu", "share_of_atoms": 0.125}], "energy_above_that_mixture_meV_per_atom": -26}, "notes_on_the_results": {"notes": ["The relaxed crystal is itself among the listed phases, one built by analogy with a form of Rb₃AuGe₄.", "No moments survive from a start with parallel spins.", "The band gap is indirect, from the zone-boundary point k = (0.5, 0.5, 0.5) to the zone-boundary point k = (0.5, 0.5, 0). The least direct gap lies at a point near k = (0.39, 0.46, 0). Here k is in the reciprocal axes of the conventional cell."]}, "run_times": {"relaxation_and_ground_state": ["The learned potential PET-MAD, first guess at the structure, which DFT may not use (16 atoms): 12 s on 4 vCPUs (AMD EPYC).", "r²SCAN single point, 2 runs (16 atoms): 28 s (80 k-points) and 34 s (16 k-points, spin-polarised) on 4 vCPUs (Intel Xeon).", "r²SCAN relaxation (16 atoms, 16 k-points, 4 steps): 23 s on 4 vCPUs (Intel Xeon).", "r²SCAN single point with band energies, 2 runs (16 atoms, 16 k-points): 17 s (bands at 31 k-points) and 20 s (bands at 59 k-points) on 16 vCPUs (Intel Xeon).", "r²SCAN single point with band energies (16 atoms, 16 k-points, bands at 24 k-points): 25 s on 4 vCPUs (Intel Xeon).", "Together these used 18 vCPU-minutes."]}}